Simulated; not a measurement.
{"formula": "BaSr4Fe5O15", "space_group": "Cmmm", "property": "Bader charges", "method": {"name": "r²SCAN+U (U = 2.5 eV on Fe), with Bader's analysis of the density", "program": "our DFT code", "known_error": "In our tests on over 100 crystals, our DFT code's and VASP's mean charges of an element differed by 0.01 e in the median, and by about 0.3 e at most, in perchlorates, where our DFT code's match a calculation with all the electrons."}, "notes": ["A Bader charge is not an oxidation state: in a salt it's usually smaller, and in an alloy it also counts how the atoms share the space.", "Our own script averages the atoms' charges, and gives any maximum of the density on a bond between two like atoms of a non-metal or metalloid to those atoms.", "Electrons between the atoms, as in an electride, count as an atom's unless the density has a maximum there.", "The remaining notes are on the crystal's structure and ground state.", "r²SCAN+U can choose the wrong magnetic order, or give one to a crystal that really has none."], "caution": "The crystal's structure or ground state is in some doubt; see the notes after the results.", "values": {"mean_charges_e": {"Ba": 1.57, "Sr": 1.64, "Fe": 1.96, "O": -1.19}, "mean_basin_volumes_Å3": {"Ba": 19.4, "Sr": 15.1, "Fe": 6.8, "O": 11.8}}, "structure": {"cell": {"a": 5.481, "b": 27.391, "c": 3.87}, "sites": [["Ba", "2a", 0, 0, 0], ["Sr", "4i", 0, 0.2005, 0], ["Sr", "4i", 0, 0.3989, 0], ["Fe", "2c", 0.5, 0, 0.5], ["Fe", "4j", 0, 0.1014, 0.5], ["Fe", "4j", 0, 0.2996, 0.5], ["O", "2b", 0.5, 0, 0], ["O", "4f", 0.25, 0.25, 0.5], ["O", "4i", 0, 0.1028, 0], ["O", "4i", 0, 0.2995, 0], ["O", "8q", 0.2453, 0.4478, 0.5], ["O", "8q", 0.2497, 0.3489, 0.5]], "relaxed_in": "r²SCAN+U (U = 2.5 eV on Fe)", "starting_structure": "a calculated one from the Materials Project"}, "ground_state": {"method": "r²SCAN+U", "program": "our DFT code", "energy_above_hull_meV_per_atom": 12, "magnetic_order": "ferromagnetic"}, "notes_on_the_results": {"notes": ["The remaining notes are on the crystal's structure and ground state.", "The crystal's relaxation began in space group Immm with 50 atoms in the primitive cell, and ended within 0.03 Å of the higher symmetry of space group Cmmm.", "The crystal comes out as a metal with its U, which suits insulators: a U favours moments, and an order of charges or orbitals that would open a gap can be missed."]}, "run_times": {"this_property": ["Our DFT code, r²SCAN+U single point with Bader charges (50 atoms, 160 k-points, spin-polarised): 3.5 min on 16 vCPUs (AMD EPYC)."]}}